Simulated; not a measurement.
{"material": "amorphous SiO₂/largely crystalline HfO₂ with an oxide layer of 50% B and 50% Pa, at 3.6×10¹⁴ cations/cm²", "family": "thinner and thicker dipole layers between amorphous silica and largely crystalline hafnia", "design": {"dopant": "Pa", "codopant": "B", "share": 50, "cations": 4}, "added_cations_1e14_per_cm2": {"B": 1.81, "Pa": 1.81}, "method": "Learned potentials made this structure. NEP89 quenched the two films, and PET-MAD relaxed them, and then, with every mass set to 25 u, melted the middle of the stack at 5000 K, held it at 3200 K for 4.5 ps, cooled it to 1400 K in 9 ps and then to 100 K, and relaxed it. r²SCAN at 500 eV (PAW, Γ point, dipole correction) then relaxed it for up to 12 steps, towards 0.12 eV/Å. Atoms tagged 0 stayed where the potentials put them, and those tagged 2 moved as one body. The undoped stacks' and crystalline oxides' values were calculated beforehand in the DFT code, with the same PAW files. A threshold shift is the vacuum step of a blank, which is the same stack with a layer of HfO₂, less this stack's. The blank's layer has as many cations as this one. What HSE06 adds to the blank is taken from a blank with eight. No cell was tested for whether bonds still join the silica to the hafnia.", "check_against_measurements": "At this dose the method failed its check. With La, Al and Y, mean shifts from the blank were 0.165 V off, where predicting no shift gives 0.166, though the three came out in the measured order. From the stack with no layer, which wasn't the check's zero, they were 0.05 V off. The measured values were interpolated or scaled from other doses, and the other elements and quantities are unchecked at this one. No measured shift was compared for B. No measured shift was compared for Pa.", "limits": "There is no silicon channel, gate metal or fixed charge, and the layer was put at the interface by hand. The potentials have no explicit long-range electrostatics. PET-MAD's energies favour large dipoles more than r²SCAN's do, so it probably exaggerates differences between layers. The slab's free faces can set its gap. The melt's height is fixed by an assumed volume for each oxide, which the added thickness mostly repeats.", "note": "This is one small glass. Its step scatters from glass to glass by 0.6 to 1.2 V, depending on the layer, so only the mean of many is a prediction. A state's shares are as the DFT code divides it among the atoms, and another division would give other shares.", "zero_of_the_shifts": "The blank only adds HfO₂ to HfO₂, which should shift nothing, yet its vacuum step lies 0.21 ± 0.05 V from that of the stack with no layer, for an unknown cause. So the zero of these shifts is unsure by about that much, and those from the blank were mostly more negative than the measured ones.", "threshold_shift_of_all_cells_V": {"mean": -0.231, "standard_error": 0.065, "cells": 126, "mean_from_the_stack_with_no_layer": -0.014}, "r2SCAN": {"vacuum_step_hafnia_less_silica_eV": -1.109, "slab_gap_eV": 2.724, "highest_filled_state_shares": {"O": 0.95, "Si": 0.0, "Hf": 0.05, "B": 0.0, "Pa": 0.0}, "lowest_empty_state_shares": {"O": 0.11, "Si": 0.0, "Hf": 0.01, "B": 0.0, "Pa": 0.88}, "threshold_shift_V": -0.234, "largest_force_left_eV_per_angstrom": 0.109, "dopants": {"B": {"effective_coordination_number": 2.96, "oxygen_bond_angstrom": 1.371, "share_of_its_oxygens_on_Si": 0.33, "share_of_its_oxygens_on_Hf": 0.67}, "Pa": {"effective_coordination_number": 4.36, "oxygen_bond_angstrom": 2.097, "share_of_its_oxygens_on_Si": 0.4, "share_of_its_oxygens_on_Hf": 0.6}}, "Si_O_Si_bridges": 42, "oxygens_on_one_Si": 12, "O_O_bonds": 0}, "structure_from_the_learned_potentials": {"cell_angstrom": [10.5, 10.5, 28.0], "elements": "O O O O O Si Si O Si Si Si O Si Si O O O Si O Si Si O O Si Si Si O O O O O Si O O O O O O O O Si O O O Si O O O O O O O O Si O O O Si Si O Si Si Si O Si O Si O O O O O Hf O O O Hf O Hf O O O O O O O Hf O O O Hf Hf O O O O Hf O O O O O O Hf Hf O Hf O Hf O O Hf O O Hf Hf O O Hf O Hf O Hf O Hf O Hf O O Hf O Hf O O Hf O O O O O O O Hf Hf O O O B O Pa O Pa O O B O", "tags": "101011000000111100101101001100010011001110100001010111001011010010110110211222221212112212212221212111111112222111222112211211122212121221211211111111111111", "positions_angstrom": [[10.036, 7.65, 10.946], [6.463, 9.793, 5.382], [8.409, 6.104, 12.256], [7.145, 3.904, 5.762], [4.807, 2.359, 14.125], [9.332, 0.82, 9.138], [5.062, 9.721, 6.22], [4.737, 3.018, 6.306], [2.286, 0.317, 6.299], [1.471, 7.931, 7.568], [6.609, 5.971, 8.655], [3.157, 4.156, 8.036], [2.056, 5.12, 12.08], [9.934, 6.604, 12.144], [1.301, 8.218, 9.17], [2.86, 1.08, 13.319], [5.326, 6.929, 8.28], [5.747, 4.28, 6.497], [2.878, 8.739, 13.768], [3.699, 2.698, 7.495], [0.436, 8.873, 10.381], [4.35, 2.32, 11.46], [3.79, 0.089, 5.663], [4.416, 1.445, 12.842], [8.681, 3.822, 6.33], [6.807, 9.943, 8.649], [9.918, 10.024, 9.872], [7.711, 3.644, 12.082], [4.597, 8.189, 6.11], [6.177, 4.528, 8.048], [0.676, 4.201, 8.674], [3.73, 1.701, 10.09], [8.748, 3.639, 7.95], [8.982, 10.395, 5.442], [0.435, 5.294, 11.973], [6.736, 5.706, 10.256], [1.889, 9.407, 7.011], [8.011, 6.479, 7.934], [9.754, 2.206, 9.885], [7.704, 0.741, 9.082], [2.141, 3.938, 9.304], [4.516, 2.015, 8.714], [0.883, 9.514, 15.167], [9.978, 0.842, 7.658], [9.97, 1.032, 6.043], [5.452, 10.163, 7.759], [8.366, 7.775, 5.619], [2.265, 2.392, 9.863], [2.732, 6.909, 7.316], [2.742, 6.491, 12.511], [0.962, 0.732, 5.435], [4.259, 8.33, 11.432], [3.785, 0.09, 10.248], [3.718, 7.725, 12.817], [9.45, 2.54, 5.683], [2.49, 1.681, 7.173], [6.67, 3.975, 16.9], [7.912, 9.303, 5.96], [4.932, 9.724, 11.024], [6.225, 9.396, 10.076], [9.066, 6.73, 6.674], [7.864, 4.986, 11.206], [4.341, 6.862, 6.97], [4.889, 5.607, 6.066], [5.292, 9.481, 17.564], [9.337, 5.275, 5.992], [9.726, 3.682, 9.2], [5.247, 0.092, 12.4], [0.046, 7.358, 7.004], [2.554, 4.844, 10.564], [9.117, 4.759, 10.194], [7.828, 9.237, 7.594], [9.704, 9.395, 21.078], [8.196, 2.499, 14.83], [9.295, 0.713, 16.871], [0.317, 0.646, 20.799], [7.036, 7.645, 22.17], [5.885, 2.395, 22.609], [4.445, 2.394, 21.089], [3.076, 9.387, 22.551], [6.404, 8.355, 17.879], [0.632, 5.896, 22.615], [1.251, 9.474, 11.631], [5.885, 5.899, 22.609], [1.713, 2.533, 18.719], [4.194, 4.012, 16.756], [7.037, 4.146, 22.175], [3.075, 5.89, 22.563], [1.536, 5.706, 18.638], [0.318, 4.144, 20.802], [9.702, 2.396, 21.081], [5.478, 5.634, 17.15], [3.039, 0.644, 20.604], [5.565, 4.144, 20.793], [3.076, 2.386, 22.568], [2.315, 4.014, 13.241], [9.703, 5.896, 21.078], [4.296, 2.417, 18.932], [0.633, 2.393, 22.618], [3.98, 6.569, 15.683], [6.949, 2.374, 18.73], [1.14, 0.341, 17.745], [4.247, 9.159, 16.387], [2.602, 8.154, 15.758], [0.263, 5.787, 17.217], [9.424, 5.873, 18.938], [8.143, 7.507, 18.5], [5.566, 7.642, 20.783], [4.448, 5.892, 21.088], [3.042, 7.632, 20.603], [8.324, 2.399, 22.547], [2.843, 4.29, 18.481], [1.514, 8.217, 17.405], [3.599, 1.482, 16.635], [1.785, 7.641, 22.188], [1.783, 4.14, 22.194], [8.293, 4.145, 20.59], [10.395, 7.228, 13.57], [5.481, 2.368, 17.292], [8.292, 0.65, 20.59], [7.033, 0.646, 22.172], [6.984, 5.843, 18.505], [2.88, 0.838, 18.502], [8.324, 9.396, 22.539], [0.278, 2.313, 17.256], [1.16, 6.541, 15.438], [8.12, 0.729, 18.47], [3.04, 4.133, 20.61], [0.634, 9.393, 22.616], [4.45, 9.392, 21.081], [6.238, 0.36, 17.344], [1.785, 0.642, 22.19], [0.941, 2.032, 15.28], [0.321, 7.646, 20.794], [8.098, 4.105, 18.459], [5.885, 9.395, 22.602], [8.325, 5.899, 22.542], [9.147, 9.396, 18.833], [8.295, 7.643, 20.587], [4.316, 9.797, 18.854], [4.327, 5.669, 18.842], [5.563, 0.646, 20.787], [10.46, 9.376, 16.961], [1.222, 10.421, 13.36], [9.424, 7.528, 16.935], [6.295, 6.533, 15.528], [5.044, 7.222, 13.612], [5.146, 6.805, 14.898], [10.288, 1.238, 12.982], [2.844, 2.946, 15.058], [1.619, 4.04, 16.674], [9.353, 3.103, 13.543], [9.599, 4.061, 17.114], [10.06, 5.045, 14.57], [0.185, 6.248, 14.504], [9.444, 2.294, 18.94]]}, "structure_after_r2SCAN": {"cell_angstrom": [10.5, 10.5, 28.0], "elements": "O O O O O Si Si O Si Si Si O Si Si O O O Si O Si Si O O Si Si Si O O O O O Si O O O O O O O O Si O O O Si O O O O O O O O Si O O O Si Si O Si Si Si O Si O Si O O O O O Hf O O O Hf O Hf O O O O O O O Hf O O O Hf Hf O O O O Hf O O O O O O Hf Hf O Hf O Hf O O Hf O O Hf Hf O O Hf O Hf O Hf O Hf O Hf O O Hf O Hf O O Hf O O O O O O O Hf Hf O O O B O Pa O Pa O O B O", "tags": "101011000000111100101101001100010011001110100001010111001011010010110110211222221212112212212221212111111112222111222112211211122212121221211211111111111111", "positions_angstrom": [[10.055, 7.692, 10.942], [6.463, 9.793, 5.382], [8.431, 6.173, 12.251], [7.145, 3.904, 5.762], [4.876, 2.336, 14.111], [9.323, 0.837, 9.134], [5.062, 9.721, 6.22], [4.737, 3.018, 6.306], [2.286, 0.317, 6.299], [1.471, 7.931, 7.568], [6.609, 5.971, 8.655], [3.157, 4.156, 8.036], [2.064, 5.128, 12.086], [9.95, 6.679, 12.156], [1.308, 8.235, 9.165], [2.938, 1.09, 13.272], [5.326, 6.929, 8.28], [5.747, 4.28, 6.497], [2.936, 8.776, 13.7], [3.699, 2.698, 7.495], [0.452, 8.91, 10.367], [4.441, 2.32, 11.441], [3.79, 0.089, 5.663], [4.501, 1.433, 12.818], [8.681, 3.822, 6.33], [6.807, 9.943, 8.649], [9.918, 10.043, 9.863], [7.859, 3.696, 12.098], [4.597, 8.189, 6.11], [6.177, 4.528, 8.048], [0.676, 4.201, 8.674], [3.757, 1.708, 10.098], [8.748, 3.639, 7.95], [8.982, 10.395, 5.442], [0.434, 5.348, 12.02], [6.758, 5.713, 10.258], [1.889, 9.407, 7.011], [8.011, 6.479, 7.934], [9.75, 2.225, 9.88], [7.696, 0.751, 9.077], [2.142, 3.949, 9.303], [4.516, 2.015, 8.714], [0.95, 9.542, 15.111], [9.978, 0.842, 7.658], [9.97, 1.032, 6.043], [5.452, 10.163, 7.759], [8.366, 7.775, 5.619], [2.294, 2.417, 9.899], [2.732, 6.909, 7.316], [2.818, 6.447, 12.566], [0.962, 0.732, 5.435], [4.266, 8.307, 11.382], [3.798, 0.096, 10.257], [3.774, 7.724, 12.793], [9.45, 2.54, 5.683], [2.49, 1.681, 7.173], [6.666, 3.944, 16.824], [7.912, 9.303, 5.96], [4.947, 9.709, 11.008], [6.242, 9.38, 10.068], [9.066, 6.73, 6.674], [7.909, 5.035, 11.204], [4.341, 6.862, 6.97], [4.889, 5.607, 6.066], [5.397, 9.508, 17.468], [9.337, 5.275, 5.992], [9.724, 3.7, 9.196], [5.301, 0.068, 12.379], [0.046, 7.358, 7.004], [2.521, 4.888, 10.553], [9.157, 4.81, 10.181], [7.828, 9.237, 7.594], [9.74, 9.367, 20.984], [8.546, 2.557, 14.788], [9.316, 0.664, 16.779], [0.353, 0.617, 20.704], [7.072, 7.616, 22.075], [5.921, 2.367, 22.514], [4.481, 2.365, 20.994], [3.112, 9.358, 22.457], [6.559, 8.468, 17.879], [0.668, 5.867, 22.52], [1.276, 9.52, 11.605], [5.921, 5.87, 22.514], [1.736, 2.544, 18.623], [4.181, 3.976, 16.644], [7.073, 4.117, 22.08], [3.111, 5.862, 22.468], [1.564, 5.734, 18.396], [0.354, 4.115, 20.708], [9.738, 2.367, 20.987], [5.494, 5.602, 17.054], [3.075, 0.615, 20.509], [5.601, 4.115, 20.698], [3.112, 2.357, 22.473], [2.223, 3.946, 13.184], [9.739, 5.867, 20.983], [4.312, 2.383, 18.85], [0.669, 2.364, 22.524], [4.061, 6.6, 15.639], [6.976, 2.344, 18.655], [1.108, 0.411, 17.722], [4.456, 9.153, 16.227], [2.721, 8.236, 15.718], [0.214, 5.679, 17.024], [9.463, 5.814, 18.828], [8.235, 7.491, 18.416], [5.602, 7.613, 20.689], [4.484, 5.863, 20.994], [3.078, 7.603, 20.508], [8.36, 2.371, 22.452], [2.834, 4.291, 18.381], [1.754, 8.481, 17.386], [3.621, 1.429, 16.565], [1.821, 7.612, 22.093], [1.819, 4.112, 22.1], [8.329, 4.117, 20.495], [10.452, 7.321, 13.556], [5.505, 2.333, 17.233], [8.328, 0.621, 20.495], [7.069, 0.618, 22.078], [7.027, 5.861, 18.363], [2.887, 0.814, 18.432], [8.36, 9.368, 22.445], [0.278, 2.272, 17.159], [1.282, 6.675, 15.427], [8.158, 0.686, 18.385], [3.076, 4.105, 20.516], [0.67, 9.365, 22.521], [4.486, 9.363, 20.986], [6.302, 0.394, 17.218], [1.821, 0.613, 22.096], [1.056, 1.914, 15.188], [0.357, 7.618, 20.699], [8.095, 4.084, 18.386], [5.921, 9.367, 22.507], [8.361, 5.871, 22.447], [9.251, 9.375, 18.761], [8.331, 7.615, 20.492], [4.379, 9.805, 18.722], [4.37, 5.62, 18.746], [5.599, 0.617, 20.692], [10.555, 9.379, 16.914], [1.291, 10.458, 13.335], [9.563, 7.513, 16.868], [6.384, 6.604, 15.517], [5.124, 7.287, 13.585], [5.24, 6.879, 14.877], [10.411, 1.328, 12.862], [2.889, 2.897, 15.024], [1.608, 3.96, 16.538], [9.596, 3.186, 13.439], [9.566, 3.982, 17.038], [10.166, 5.193, 14.705], [0.293, 6.387, 14.515], [9.469, 2.245, 18.85]]}, "run_times": ["melt and quench of 2 cells with the learned potential PET-MAD, 64 runs (156 atoms): 2,902 to 4,770 s each on 4 vCPUs (AMD EPYC).", "r²SCAN relaxation, 127 runs (156 atoms): 248 to 3,036 s each on 16 vCPUs (AMD EPYC, Intel Xeon).", "HSE06 single point, 4 runs (156 atoms): 382 to 562 s each on 16 vCPUs (AMD EPYC)."]}